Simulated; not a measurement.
{"formula": "Cs3RbMn2Cl9", "space_group": "P-3m1", "property": "Bader charges", "method": {"name": "r²SCAN+U+rVV10 (U = 1.7 eV on Mn), with Bader's analysis of the density", "program": "our DFT code", "known_error": "In our tests on over 100 crystals, our DFT code's and VASP's mean charges of an element differed by 0.01 e in the median, and by about 0.3 e at most, in perchlorates, where our DFT code's match a calculation with all the electrons."}, "notes": ["A Bader charge is not an oxidation state: in a salt it's usually smaller, and in an alloy it also counts how the atoms share the space.", "Our own script averages the atoms' charges, and gives any maximum of the density on a bond between two like atoms of a non-metal or metalloid to those atoms.", "Electrons between the atoms, as in an electride, count as an atom's unless the density has a maximum there.", "The remaining notes are on the crystal's structure and ground state.", "r²SCAN+U+rVV10 can choose the wrong magnetic order, or give one to a crystal that really has none."], "caution": "The crystal's structure or ground state is in some doubt; see the notes after the results.", "structure": {"cell": {"a": 7.279, "c": 9.845}, "sites": [["Cs", "1a", 0, 0, 0], ["Cs", "2d", "1/3", "2/3", 0.3026], ["Rb", "1b", 0, 0, 0.5], ["Mn", "2d", "1/3", "2/3", 0.8503], ["Cl", "3e", 0.5, 0, 0], ["Cl", "6i", 0.1759, 0.8241, 0.715]], "relaxed_in": "r²SCAN+U+rVV10 (U = 1.7 eV on Mn)", "starting_structure": "a calculated one from the Alexandria database"}, "values": {"mean_charges_e": {"Cs": 0.88, "Rb": 0.85, "Mn": 1.54, "Cl": -0.73}, "mean_basin_volumes_Å3": {"Cs": 38.2, "Rb": 26.2, "Mn": 10.4, "Cl": 31.4}}, "ground_state": {"method": "r²SCAN+U+rVV10", "program": "our DFT code", "energy_above_hull_meV_per_atom": 34, "magnetic_order": "ferromagnetic", "kind_of_order_is_decided_in_this_method": false}, "notes_on_the_results": {"notes": ["The remaining notes are on the crystal's structure and ground state.", "The magnetic order is undecided, since the lowest states are too close to rank with confidence.", "The ground state's Fermi level lies about 0.2 eV below a gap of about 3.3 eV, with 1 hole between them for every 15 atoms.", "The crystal comes out as a metal with its U, which suits insulators: a U favours moments, and an order of charges or orbitals that would open a gap can be missed."]}, "run_times": {"this_property": ["Our DFT code, r²SCAN+U+rVV10 single point with Bader charges (15 atoms, 288 k-points, spin-polarised): 25 s on 16 vCPUs (AMD EPYC)."]}}